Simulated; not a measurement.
{"formula": "KIO4", "space_group": "I4_1/a", "property": "electric field gradients and quadrupole couplings", "method": {"name": "r²SCAN", "program": "dft", "known_error": "In our tests on 74 crystals, 83 quadrupole couplings of various elements lay typically 10% from the measured ones, and within 25% four times in five, though small ones can be far off."}, "notes": ["The gradients are for atoms at rest. Vzz is the tensor's principal value of largest size. A coupling is the size of eQVzz/h, for the isotope's tabulated quadrupole moment Q (Stone, IAEA, INDC(NDS)-0833, 2021).", "Spin–orbit coupling is left out, which can move the gradients at and beside I. In our tests it moved some heavy elements' by next to nothing, and Bi's in Bi₂Se₃ by over half.", "The remaining notes are on the crystal's structure and ground state.", "The gap in r²SCAN is typically 20 to 30% too narrow, by our tests."], "values": {"sites": {"K": {"Vzz_1e21_V_per_m2": -0.25, "asymmetry": 0.0, "isotope": "39K", "quadrupole_coupling_size_MHz": 0.361, "highest_NQR_line_MHz": 0.18}, "I": {"Vzz_1e21_V_per_m2": 0.64, "asymmetry": 0.0, "Vzz_axis": "along c", "isotope": "127I", "quadrupole_coupling_size_MHz": 10.6, "highest_NQR_line_MHz": 3.17}, "O": {"Vzz_1e21_V_per_m2": 18.7, "asymmetry": 0.04, "isotope": "17O", "quadrupole_coupling_size_MHz": 11.6, "highest_NQR_line_MHz": 3.47}}}, "structure": {"origin_choice": 2, "cell": {"a": 5.746, "c": 12.481}, "sites": [["K", "4a", 0, 0.25, 0.125], ["I", "4b", 0, 0.25, 0.625], ["O", "16f", 0.1334, 0.0314, 0.7046]], "relaxed_in": "r²SCAN", "starting_structure": "a calculated one from the Materials Project"}, "ground_state": {"method": "r²SCAN", "program": "dft", "energy_above_hull_meV_per_atom": 78, "magnetic_order": "none"}, "notes_on_the_results": {"notes": ["By Löwdin's projections, I's p orbital along the axis of Vzz holds 0.86 electrons, and the two across it 0.85 each on average. These counts move charge from anions to cations, so they compare only between sites with like neighbours, and to about 0.03 electron. In our tests an imbalance of under 0.2 electron followed the gradient poorly."]}, "run_times": {"this_property": ["r²SCAN single point with electric field gradients (12 atoms, 200 k-points): 8 s on 4 vCPUs (AMD EPYC).", "r²SCAN single point (12 atoms, 200 k-points): 12 s on 4 vCPUs (AMD EPYC).", "Together these used 80 vCPU-seconds."]}}